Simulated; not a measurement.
{"formula": "Mn2Ir", "space_group": "Pnma", "property": "magnetic ground state among collinear orders", "method": {"name": "r²SCAN", "program": "dft", "known_error": "On metals of V to Ni other than oxides and halides in our tests, it told rightly whether a magnet has a net moment or is an antiferromagnet in 82 of 96, made strong magnets' net moments 14% too large on average, and gave moments to 13 of 22 that have no magnetic order. Its competing phases and elements may have used any of our builds. Put on one zero, their energies agreed within 0.13 meV per atom in nine of ten, but about one magnetic run in fifty ended in another state."}, "notes": ["The moments are spins alone, and a site's is that within a sphere whose radius is about 0.4 of its atom's shortest bond.", "A label such as Mn1 counts that element's sites, in the structure's order.", "The values with spin–orbit coupling rest on a further run, with no atom moved and the spins started along c. All the others leave it out.", "r²SCAN can give a metal moments that are too large, or that the real one lacks, and can choose the wrong order.", "r²SCAN's large moments on Mn made several metals' volumes over 5% too large in our tests."], "caution": "Some of these results are doubtful; see the notes after them.", "values": {"magnetic_order": "antiferromagnetic", "kind_of_order_is_decided_in_this_method": true, "net_moment_μB_per_formula_unit": 0.0, "site_moments_μB": {"Mn1": [3.62, -3.62], "Mn2": [3.68, -3.68], "Ir": [0.09, -0.09]}, "with_spin_orbit": {"sizes_of_spin_moments_μB": {"Mn": 3.64}}, "without_it_on_the_same_k_points": {"sizes_of_spin_moments_μB": {"Mn": 3.65}}, "list_of_orders": [{"order": "the ground state's order (spins opposed in all of the Mn1–Mn2 pairs at 2.66 Å, none of the Mn1–Mn1 pairs at 2.70 Å and all of the Mn2–Mn2 pairs at 2.74 Å)", "energy_meV_per_magnetic_atom": -464}, {"order": "spins opposed in all of the Mn1–Mn2 pairs at 2.66 Å, all of the Mn1–Mn1 pairs at 2.70 Å and all of the Mn2–Mn2 pairs at 2.74 Å", "energy_meV_per_magnetic_atom": -409}, {"order": "spins opposed in all of the Mn1–Mn2 pairs at 2.66 Å, none of the Mn1–Mn1 pairs at 2.70 Å and none of the Mn2–Mn2 pairs at 2.74 Å", "energy_meV_per_magnetic_atom": -362}, {"order": "parallel spins", "energy_meV_per_magnetic_atom": 0}]}, "structure": {"cell": {"a": 5.397, "b": 3.81, "c": 8.087}, "sites": [["Mn", "4c", 0.1163, 0.25, 0.2404], ["Mn", "4c", 0.1332, 0.25, 0.5831], ["Ir", "4c", 0.1322, 0.25, 0.9134]], "relaxed_in": "r²SCAN", "starting_structure": "a calculated one from the Alexandria database"}, "ground_state": {"method": "r²SCAN", "program": "dft", "energy_above_hull_meV_per_atom": 14}, "notes_on_the_results": {"notes": ["By their coarse meshes of k-points, the list's energies can be several meV off.", "The crystal lies 14 meV per atom above another structure of this formula, one from our own calculations in space group Cmmm.", "Spins are opposed in all of the Mn1–Mn2 pairs at 2.66 Å and in none of the Mn1–Mn1 pairs at 2.70 Å. The spins form alternating (010) layers, 1.9 Å apart.", "This is the lowest state found from 64 collinear starts. The list's distances and energies, per Mn, are from rougher runs with fewer k-points, on one structure close to the final one. With the two compared states relaxed and with the full k-points, this state lies 348 meV per Mn below parallel spins. The list leaves out further states, from −349 up."]}}